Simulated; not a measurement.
{"step": "H in the O vacancy → the vacancy + H on a nearby anion, in a cell of charge +1", "site": "a vacancy of O", "place": "2.3 Å into the amorphous La₂O₃ from interface 1, amorphous La₂O₃ under amorphous HfO₂", "stack": "amorphous La₂O₃ on amorphous HfO₂", "series": ["the step H in the O vacancy → the vacancy + H on a nearby anion, in a cell of charge +1, at the O vacancy of amorphous La₂O₃ in a stack of amorphous La₂O₃ on amorphous HfO₂, by its depth at interface 1, amorphous La₂O₃ under amorphous HfO₂"], "model": "The clean cell has 210 atoms and is 11.0 × 11.0 Å in the plane. It repeats 13 Å of amorphous La₂O₃ and 12 Å of amorphous HfO₂, with no vacuum. The periodic stack has 13 Å of amorphous La₂O₃ and 12 Å of amorphous HfO₂, with two abrupt interfaces and no hydrogen. Both glasses were melted and quenched together, with walls to keep their cations from mixing, on the learned potential NEP89, and then annealed on the learned potential PET-MAD, while a restraint kept the layers from polarising along the normal. This one was chosen from 8 that r²SCAN relaxed, by their energies, gaps, built-in fields and odd coordinations. r²SCAN aged it by keeping whichever of 280 local disturbances lowered it, and relaxed its atoms and its period at a fixed area. It is one model of many possible local structures.", "method": "Plane-wave PAW DFT in our DFT code, with waves that fade out about a cutoff of 510 eV and end at 561, the one k-point (¼, ¼, ¼) and 0.01 eV of Gaussian smearing. A model of springs sketched routes for this step, with its possible partners and the sides from which they meet. A learned potential followed those, and proposed 4 routes. The meta-GGA r²SCAN took a single point at each one's top, and relaxed the ends of the lowest 3, with all atoms free in a fixed lattice. It ran a climbing-image nudged elastic band of five inner images on 1 of them. The screened hybrid HSE06 then relaxed that route's ends and band again. The values in the double range-separated hybrid HISS are single points on HSE06's structures. A charge's periodic images are removed by this study's own solution of Komsa and Pasquarello's model for layered dielectrics. A band edge is the bulk's in the same functional, lined up by the potential in its layer. Every functional's start, top and end were solved with a search for lower electronic states. This is one step at one site of one model, and another mechanism can be lower. The energies have no vibrations, tunnelling or temperature.", "known_errors": "Against 10 measured activation energies of H₂'s reaction with dangling bonds and of the H's loss, with zero-point terms, HSE06 was 0.35 eV off on average (16% of their size). That missed our marks, but beat predicting no change between like cases. The others' mean misses were: HISS 0.36 eV (17%), r²SCAN 0.39 eV (18%). At the Si and Ge of a channel, its barriers counted from H₂ in the gas were on average 0.33 eV too low (21%), and its energies to free an H atom 0.48 eV too high (18%). Some of the measured barriers count from H₂ dissolved in the oxide, which could move that first error by 0.1 eV (6%) either way. Those are all in Si, SiGe, SiC or SiO₂, and no other material's, passivant's or step's energy was checked. In 162 cases drawn at random, a wider search from another seed found a top over 0.1 eV lower in r²SCAN for 11, by up to 1.05 eV (65% of its barrier). In 124 cases, VASP's r²SCAN barrier on the same structures differed by 0.01 eV on average (0.9%).", "notes": ["In HSE06 an atom over 5 Å away moves by over 0.4 Å between the ends, so the energies may include a change in the stack itself.", "The two paths differ in whether La3–O166, La9–O52, La13–O41, La15–O75, La18–O37, La17–O200, La23–O52, La27–O41 and La28–H211 change, so some of the functionals' spread may come from that."], "conventions": "The reaction energy is the end's less the start's. Each is this route's own local minimum, with the reactants or the products side by side, and their lowest form can lie well under it. Atoms keep their numbers in the clean stack, but for added ones and the site's own H, which follow those, and z runs across the layers. Each near atom is given in one periodic image, so a bond may cross the cell's edge. An IAO charge is an atom's charge in our DFT code's intrinsic atomic orbitals. This thin cell's gap is wider than the bulk's, so it can hold a carrier on atoms that it would leave in a thick layer.", "bonds_in_HSE06": {"broken": ["La3–O166", "La9–O52", "La13–O41", "La15–O75", "La18–O37", "La21–H211", "La28–O43", "La35–H211"], "formed": ["La15–O71", "La15–O80", "La17–O200", "La23–O52", "La27–O41", "O43–H211"]}, "barrier_eV": {"HSE06": 2.01, "HISS": 2.18, "r²SCAN": 2.07}, "reverse_barrier_eV": {"HSE06": 0.26, "HISS": 0.35, "r²SCAN": 0.11}, "reaction_energy_eV": {"HSE06": 1.75, "HISS": 1.83, "r²SCAN": 1.96}, "agreement_of_the_functionals": {"spread_of_the_barrier": "0.17 eV, or 8% of HSE06's barrier", "all_give_the_reaction_energy_one_sign": true}, "paths": {"HSE06": {"distance_along_it_angstrom": [0.0, 0.8, 1.66, 2.51, 3.46, 4.31, 5.09], "uncorrected_energy_eV": [0.0, 0.15, 0.15, 0.1, 0.42, 2.02, 1.76], "lengths_angstrom": {"La3–O166": [2.91, 2.91, 2.98, 3.09, 3.17, 3.24, 3.36], "La9–O52": [2.63, 2.63, 2.79, 3.51, 3.44, 3.44, 3.39], "La13–O41": [2.9, 2.96, 3.67, 3.9, 3.85, 3.84, 3.89], "La15–O71": [3.66, 2.79, 2.51, 2.48, 2.43, 2.41, 2.39], "La15–O75": [2.35, 2.84, 3.33, 3.52, 3.41, 3.36, 3.32], "La15–O80": [3.63, 3.28, 3.07, 2.99, 3.02, 3.0, 2.95], "La17–O200": [3.73, 3.63, 3.58, 3.56, 3.41, 3.28, 2.96], "La17–H211": [2.58, 2.71, 2.75, 2.76, 2.66, 2.5, 2.58], "La18–O37": [3.14, 3.22, 3.34, 3.33, 3.39, 3.39, 3.53], "La21–H211": [2.38, 2.4, 2.4, 2.37, 2.41, 2.96, 3.39], "La23–O52": [3.37, 3.36, 3.17, 2.49, 2.53, 2.53, 2.56], "La27–O41": [3.64, 3.6, 2.94, 2.66, 2.68, 2.7, 2.67], "La28–O43": [2.58, 2.62, 2.64, 2.68, 2.93, 2.82, 3.21], "La28–H211": [3.46, 3.18, 3.15, 3.09, 2.78, 2.65, 2.83], "La35–H211": [2.63, 2.58, 2.56, 2.52, 2.7, 3.06, 3.39], "O43–H211": [2.97, 2.83, 2.83, 2.79, 2.33, 1.27, 1.0]}}, "r²SCAN": {"distance_along_it_angstrom": [0.0, 0.45, 1.07, 1.58, 2.13, 2.63, 3.09], "uncorrected_energy_eV": [0.0, 0.04, 0.14, 0.32, 1.08, 2.07, 1.96], "lengths_angstrom": {"La15–O71": [3.49, 3.18, 2.61, 2.54, 2.53, 2.51, 2.49], "La15–O80": [3.52, 3.38, 3.1, 3.06, 3.03, 3.02, 2.97], "La17–H211": [2.61, 2.66, 2.77, 2.7, 2.57, 2.51, 2.57], "La21–H211": [2.42, 2.42, 2.38, 2.37, 2.61, 2.98, 3.26], "La28–O43": [2.58, 2.63, 2.67, 2.82, 2.83, 2.77, 2.92], "La28–H211": [3.5, 3.27, 3.06, 2.87, 2.71, 2.65, 2.73], "La35–H211": [2.71, 2.64, 2.57, 2.68, 2.91, 3.08, 3.3], "O43–H211": [2.97, 2.84, 2.74, 2.48, 1.9, 1.24, 1.03]}}}, "hydrogen's_vibrations_in_r²SCAN": {"moving_atoms_with_all_others_held": ["H211"], "harmonic_modes_per_cm": {"start": [488, 712, 1038], "top": ["1228i", 731, 1151], "end": [683, 1083, 2399]}, "zero_point_energy_to_add_eV": {"barrier": {"H": -0.022, "D": -0.016}, "reverse_barrier": {"H": -0.142, "D": -0.1}, "reaction_energy": {"H": 0.12, "D": 0.085}}}, "rates": {"about": "Estimates as (kT/h) exp(−barrier/kT), with any zero-point term above, and with no entropy or tunnelling. They are for atoms that already lie as at that end, so the supply of a reactant isn't in them. A barrier under 0.15 eV has none, nor has a path with no top between its ends, or an end that is held or that lies over a dip. The isotope ratio is from the harmonic partition functions of the modes above. An error of 0.1 eV is a factor of 18 at 125 °C, and of 6 at 400 °C.", "forward at 125 °C": {"log10_per_second": {"HSE06": -12.2, "HISS": -14.4, "r²SCAN": -13.0}, "spread_in_decades": 2.2, "rate_over_that_with_D_for_every_moving_H": 1.4}, "forward at 400 °C": {"log10_per_second": {"HSE06": -1.7, "HISS": -3.0, "r²SCAN": -2.2}, "spread_in_decades": 1.3, "rate_over_that_with_D_for_every_moving_H": 1.4}, "reverse at 125 °C": {"log10_per_second": {"HISS": 10.3}, "rate_over_that_with_D_for_every_moving_H": 3.4}, "reverse at 400 °C": {"log10_per_second": {"HISS": 11.6}, "rate_over_that_with_D_for_every_moving_H": 2.1}}, "electrons_in_HSE06": {"gap of amorphous La₂O₃, eV": 4.72, "start": {"iao_charges": {"H211": -0.3, "La21": 1.05, "La35": 1.14, "La17": 1.08, "La28": 1.18, "O43": -0.75}, "localised orbitals over the valence edge of amorphous La₂O₃": [{"eV": 4.78, "spin": "both", "filling": 0.0, "largest_shares": {"H211": 0.12, "La17": 0.1, "La35": 0.09, "La21": 0.05}}]}, "top": {"iao_charges": {"H211": 0.08, "La21": 0.82, "La35": 1.06, "La17": 1.03, "La28": 1.12, "O43": -0.79}, "localised orbitals over the valence edge of amorphous La₂O₃": [{"eV": 2.56, "spin": "both", "filling": 1.0, "largest_shares": {"H211": 0.38, "O43": 0.16, "La21": 0.14, "La35": 0.07}}, {"eV": 4.77, "spin": "both", "filling": 0.0, "largest_shares": {"La21": 0.15, "H211": 0.1, "La26": 0.05, "La28": 0.05}}]}, "end": {"iao_charges": {"H211": 0.27, "La21": 0.69, "La35": 1.04, "La17": 1.01, "La28": 1.09, "O43": -0.79}, "localised orbitals over the valence edge of amorphous La₂O₃": [{"eV": 3.01, "spin": "both", "filling": 1.0, "largest_shares": {"H211": 0.29, "La21": 0.22, "La35": 0.09, "O43": 0.05}}, {"eV": 4.81, "spin": "both", "filling": 0.0, "largest_shares": {"La21": 0.12, "H211": 0.08, "La35": 0.07, "La28": 0.06}}]}}, "ends_in_HSE06": {"start": [{"atom": "H211", "bonds_angstrom": {"La21": 2.38, "La17": 2.584, "La35": 2.627}, "bond_angles_degrees": [86.2, 128.2, 145.6]}, {"atom": "La21", "bonds_angstrom": {"O71": 2.26, "O47": 2.297, "H211": 2.38, "O81": 2.447, "O80": 2.47}}, {"atom": "La35", "bonds_angstrom": {"O194": 2.318, "O169": 2.402, "O58": 2.445, "O190": 2.462, "O62": 2.5, "H211": 2.627, "O87": 2.712}}, {"atom": "La17", "bonds_angstrom": {"O193": 2.333, "O62": 2.349, "O43": 2.373, "O58": 2.452, "O75": 2.472, "H211": 2.584}}, {"atom": "La28", "bonds_angstrom": {"O49": 2.403, "O71": 2.421, "O69": 2.485, "O166": 2.488, "O87": 2.558, "O43": 2.584}}, {"atom": "O43", "bonds_angstrom": {"La17": 2.373, "La30": 2.421, "La20": 2.518, "La28": 2.584}, "bond_angles_degrees": [92.9, 95.2, 102.0, 116.8, 120.8, 130.6]}], "end": [{"atom": "H211", "bonds_angstrom": {"O43": 0.999, "La17": 2.577}, "bond_angles_degrees": [79.1]}, {"atom": "La21", "bonds_angstrom": {"O47": 2.276, "O71": 2.313, "O81": 2.414, "O80": 2.513}, "bond_angles_degrees": [68.1, 78.5, 88.4, 121.0, 146.2, 150.1]}, {"atom": "La35", "bonds_angstrom": {"O194": 2.351, "O169": 2.411, "O58": 2.423, "O62": 2.441, "O190": 2.517, "O87": 2.711, "O206": 3.102}}, {"atom": "La17", "bonds_angstrom": {"O62": 2.269, "O75": 2.319, "O193": 2.324, "O58": 2.57, "H211": 2.577, "O200": 2.961}}, {"atom": "La28", "bonds_angstrom": {"O49": 2.278, "O69": 2.381, "O166": 2.408, "O87": 2.521, "O71": 2.867}}, {"atom": "O43", "bonds_angstrom": {"H211": 0.999, "La30": 2.527, "La20": 2.601}, "bond_angles_degrees": [102.9, 121.6, 124.8]}]}, "near_atoms_in_HSE06_angstrom": {"start": {"H211": [-1.4, 0.27, 0.6], "O43": [1.23, -0.54, -0.51], "La17": [-0.37, -2.08, 0.33], "La28": [1.53, 1.99, -0.05], "La21": [-2.62, 2.02, -0.47], "La35": [-0.43, 0.22, 3.04], "O58": [1.0, -1.63, 2.31], "La20": [1.42, -0.34, -3.01], "O62": [-1.71, -1.76, 2.22], "O71": [-0.55, 2.75, -1.02], "La30": [3.03, -1.5, 0.8], "O87": [1.8, 1.67, 2.48], "O69": [2.61, 1.55, -2.24], "O75": [-2.64, -2.73, -0.39], "O166": [3.77, 1.03, 0.45], "O47": [-3.64, 0.55, -1.91], "O80": [-2.25, 2.98, 1.78], "La26": [-3.94, -1.15, 1.36], "O81": [-4.2, 1.15, 1.18], "O86": [1.5, -3.12, -2.75], "O190": [-2.86, 0.36, 3.42], "O193": [0.16, -4.35, 0.47], "O39": [3.0, -3.61, 0.1], "O61": [0.7, 4.16, 2.43], "O49": [2.61, 4.13, 0.08], "O200": [-2.41, -4.42, 2.39], "La15": [-2.06, -5.0, -0.24], "La13": [3.56, 3.42, -3.57], "O37": [5.25, 2.84, -1.99], "La23": [3.58, -3.52, -3.7], "La3": [4.88, 3.69, 0.06], "La18": [-4.38, 5.28, -3.4], "O52": [4.19, -2.18, -6.73], "O41": [2.51, 2.88, -6.22], "La27": [2.1, 1.7, -9.64], "La9": [5.32, -1.04, -8.82]}, "top, those over 0.1 Å from the start": {"H211": [0.0, 0.0, 0.0], "O43": [1.01, -0.63, -0.44], "La17": [-0.59, -2.39, 0.41], "La28": [1.64, 2.07, 0.05], "La21": [-2.42, 1.66, -0.37], "La35": [-0.33, 0.14, 3.04], "O58": [0.96, -1.79, 2.35], "O71": [-0.82, 3.2, -0.96], "La30": [2.93, -1.58, 0.89], "O69": [2.57, 1.5, -2.1], "O75": [-2.78, -2.48, -0.32], "O166": [3.67, 0.88, 0.52], "O80": [-2.34, 3.11, 1.67], "La26": [-4.0, -1.26, 1.4], "O81": [-4.14, 1.08, 1.21], "O193": [0.17, -4.6, 0.42], "O49": [2.74, 4.12, 0.1], "O200": [-2.29, -4.36, 2.41], "La15": [-1.84, -5.71, -0.32], "La13": [3.68, 3.51, -3.41], "O37": [5.24, 2.77, -1.9], "La23": [3.57, -3.47, -3.84], "La3": [5.09, 3.75, 0.08], "La18": [-4.27, 5.4, -3.44], "O52": [4.09, -2.45, -6.1], "O41": [2.39, 2.68, -6.93], "La27": [2.05, 1.77, -9.45], "La9": [5.4, -0.98, -8.93]}, "end, those over 0.1 Å from the start": {"H211": [0.28, -0.3, -0.25], "O43": [1.01, -0.93, -0.52], "La17": [-0.71, -2.55, 0.53], "La28": [1.66, 2.15, 0.07], "La21": [-2.47, 1.67, -0.38], "La35": [-0.34, 0.14, 3.05], "O58": [0.92, -1.82, 2.38], "O62": [-1.79, -1.7, 2.34], "O71": [-0.81, 3.17, -0.97], "La30": [2.94, -1.64, 0.95], "O69": [2.48, 1.45, -2.06], "O75": [-2.89, -2.62, -0.27], "O166": [3.61, 0.82, 0.55], "O80": [-2.37, 3.14, 1.66], "La26": [-4.02, -1.24, 1.41], "O86": [1.5, -3.15, -2.89], "O193": [0.19, -4.68, 0.43], "O49": [2.78, 4.14, 0.1], "O200": [-2.19, -4.32, 2.38], "La15": [-1.84, -5.76, -0.35], "La13": [3.71, 3.55, -3.41], "O37": [5.16, 2.74, -1.86], "La23": [3.6, -3.46, -3.86], "La3": [5.16, 3.76, 0.09], "La18": [-4.22, 5.44, -3.46], "O52": [4.11, -2.43, -6.15], "O41": [2.4, 2.67, -6.97], "La27": [2.06, 1.78, -9.46], "La9": [5.4, -0.99, -8.92]}}, "run_times": ["r²SCAN relaxation in our DFT code (210 atoms): 86 s on 16 vCPUs (AMD EPYC).", "r²SCAN single point with a search for lower states in our DFT code, 4 runs (210 atoms): 344 to 1,708 s each on 16 vCPUs (AMD EPYC).", "sketches of the reaction's routes from a model of springs: 6 s on 2 vCPUs (AMD EPYC).", "searches for saddles and their ends with a learned potential, and not DFT (210 atoms): 29 s on one shared H100.", "r²SCAN single point in our DFT code, 4 runs (210 atoms): 67 to 118 s each on 16 vCPUs (AMD EPYC, Intel Xeon).", "r²SCAN relaxation of a reaction's end in our DFT code, 6 runs (210 atoms): 164 to 1,033 s each on 16 vCPUs (AMD EPYC, AMD EPYC 9755, Intel Xeon).", "r²SCAN elastic band in our DFT code (210 atoms): 991 s on 16 vCPUs (AMD EPYC).", "HSE06 relaxation in our DFT code (210 atoms): 26 s on one H200.", "HSE06 single point with a search for lower states in our DFT code (210 atoms): 53 s on one H200.", "HSE06 relaxation of a reaction's end in our DFT code, 2 runs (210 atoms): 1,434 to 2,770 s each on 16 vCPUs (Intel Xeon).", "HSE06 elastic band in our DFT code (210 atoms): 3,596 s on 32 vCPUs (AMD EPYC).", "HSE06 single point with a search for lower states in our DFT code, 3 runs (210 atoms): 1,293 to 2,562 s each on 32 vCPUs (AMD EPYC, Intel Xeon).", "HISS single point with a search for lower states in our DFT code, 3 runs (210 atoms): 1,272 to 2,261 s each on 32 vCPUs (AMD EPYC, Intel Xeon).", "HISS single point with a search for lower states in our DFT code (210 atoms): 81 s on one H200.", "r²SCAN displacements of hydrogen in our DFT code, 3 runs (210 atoms): 244 to 791 s each on 16 vCPUs (AMD EPYC, Intel Xeon)."]}